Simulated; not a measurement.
{"film": "borosilicate glass with four B to 15 Si", "guest": "W", "method": "Plane-wave PAW DFT in our DFT code, at Γ, in fixed periodic cells with one added atom of the guest. Many starts were proposed by a learned potential, and r²SCAN found every structure here, with a cutoff of 330 eV, coarse grids and a held total spin. Energies are single points at those structures, with a free spin and the program's search for lower electronic states, in r²SCAN, r²SCAN+rVV10 and PBEsol at 570 eV, and in HSE06 and DD-PBE0 at 510 eV. (The cutoffs are smooth, and the program's warnings quote their upper ends, 10% higher.) Another method may prefer another site, spin or path than r²SCAN's. DD-PBE0 is PBE0 with 1/ε∞ of exact exchange, here 0.47. A full shell with a wide gap was tested for a magnetic state only in r²SCAN. There is no spin–orbit coupling, and no thermal or zero-point term. A cell's highest filled and lowest empty Kohn–Sham levels are given where they lie at the guest, shifted for its images, which can put them outside the gap.", "cells": "The film is modelled by 5 periodic cells, with no surface, which were chosen from 12 for a low energy and a wide gap. Each was built from chosen groups, with no dangling bond, by Wooten, Winer and Weaire's bond switching on our own rough springs, at a chosen 2.12 g/cm³, so its chemistry is assumed, and a deposited film has more defects. The learned potential PET-MAD-S 1.6 then relaxed each, with or without a brief anneal, and kept whichever of 40 or more local disturbances lowered it, and r²SCAN+rVV10 relaxed it to zero stress. This record uses 2 of them.", "check_against_measurements": "We found no measured energy of solution or charge level to check these against. Ten ions' bonds in silica, two silicate glasses and As₂Se₃ were a mean of 3.7% from those in X-ray absorption, and mostly too long, which missed our mark of 3%. The measured ions have compensating charges nearby, which these lack, and six are in a glass of another composition.", "known_errors": "Cells scatter by a median 0.14 eV, and in 10 trials another seed's first search moved the stablest energy by a mean of 0.15 eV (each about 6% of a typical one), and at worst by 0.65 eV. In cells four times as large, 9 energies at charge +1 moved by a mean of 0.02 eV (about 1%), 16 at +2 by 0.10 eV (2%), and 10 at higher charges by 0.25 eV (5%), and at worst by 0.53 eV. About a tenth of charged sites have a potential that is centred away from the guest, and can be further off. VASP's r²SCAN, at the same structures, differed from 21 energies of solution by a mean of 0.04 eV (1.5%). A search twice as hard found a site over 0.1 eV lower for 16 of 81 charges, and ended that much higher for 3. Real films have rarer and deeper sites, and other defects, than a few small cells do, and their density may differ.", "film_alone": {"atoms_in_a_cell": {"Si": 30, "B": 8, "O": 72}, "density_g_per_cm3": 2.11, "r²SCAN_permittivity_at_Γ_as_a_median_of_three_cells": {"static": 3.62, "optical": 2.11}, "gap_at_Γ_eV": {"r²SCAN": 6.36, "r²SCAN+rVV10": 6.22, "PBEsol": 5.68, "HSE06": 7.48, "DD-PBE0": 10.54}}, "definitions": "An energy of solution is that of moving one atom from its own crystal (bcc W, relaxed in each semilocal method on a dense mesh), or from the vacuum, to the lowest site found in a cell. Any electrons go to or from the middle of that method's gap. A real contact sets another Fermi level, and each eV higher adds the charge × 1 eV, so a negative energy needn't mean that the metal dissolves. A charge is the whole cell's, and needn't be the guest's oxidation state. Its images are corrected by Kumagai and Oba's scheme. Charges from 0 to +3 were tried. A learned potential relaxed over 100 starts in a cell, in its voids and its bonds, and at each charge r²SCAN relaxed the lowest few and some others. The guest replaces no atom, so a slow reaction with the film could end lower. A charge has values only if r²SCAN leaves no loose electron, hole or spin in the film in at least half of the cells, though the film's own bonds may take up or give a pair of electrons. A level under 0 or over the gap lies in a band. Two of the film's atoms count as bonded up to 0.33 Å over their covalent radii's sum, unless both are Si, Ge, B or P and they share two or more N, O or C neighbours. A bond is listed as broken or made only if their distance also changes by over 0.5 Å, and a metal's contacts with metals, Si or Ge aren't listed.", "stablest_charge_at_mid-gap": {"r²SCAN": "0", "r²SCAN+rVV10": "0", "PBEsol": "0", "HSE06": "0", "DD-PBE0": "+2"}, "its_mean_energy_of_solution_eV": {"from_its_crystal": {"r²SCAN": 5.37, "r²SCAN+rVV10": 5.39, "PBEsol": 5.69}, "from_the_free_atom": {"r²SCAN": -2.55, "r²SCAN+rVV10": -2.96, "PBEsol": -3.46, "HSE06": -2.03, "DD-PBE0": -1.63}}, "references'_moments_μB": {"the_free_atom": 6.0}, "mean_charge_levels_over_the_valence_edge_eV": {"r²SCAN": {"+3/+2": 0.33, "+2/+1": 1.6, "+1/0": 2.69}, "r²SCAN+rVV10": {"+3/+2": 0.36, "+2/+1": 1.61, "+1/0": 2.68}, "PBEsol": {"+3/+2": 0.38, "+2/+1": 0.74, "+1/0": 2.49}, "HSE06": {"+3/+2": 1.16, "+2/+1": 2.79, "+1/0": 3.54}, "DD-PBE0": {"+3/+2": 2.89, "+2/0": 5.38}}, "methods_agree_on": {"the_stablest_charge": false, "the_sign_from_its_crystal": true, "the_sign_from_the_free_atom": true}, "by_charge": {"0": {"mean_from_its_crystal_eV": {"r²SCAN": 5.37, "r²SCAN+rVV10": 5.39, "PBEsol": 5.69}, "mean_from_the_free_atom_eV": {"r²SCAN": -2.55, "r²SCAN+rVV10": -2.96, "PBEsol": -3.46, "HSE06": -2.03, "DD-PBE0": -1.4}, "r²SCAN_lowest_sites": {"cell 1": {"from_its_crystal_eV": 5.96, "film's_bonds_changed": {"broken": {"B–O": 3}, "made": {"B–O": 1}}, "neighbours_Å": "O 1.89, O 1.90, B 2.14, B 2.29", "guest's_Bader_charge_e": 1.6, "cell's_moment_μB": 2.0, "guest's_Hirshfeld_moment_μB": 1.53, "highest_filled_level": {"over_the_film's_valence_edge_eV": 3.27, "share_on_the_guest": 0.59}, "lowest_empty_level": {"over_the_film's_valence_edge_eV": 4.91, "share_on_the_guest": 0.57}, "atoms_within_3.6_Å_of_the_guest_xyz": "O -0.67 1.11 1.37; O 1.36 0.84 -1.02; B -1.46 0.28 -1.54; B -0.91 -2.09 -0.15; O -2.14 -1.88 0.47; O -1.77 1.59 -1.80; O -2.02 -0.74 -2.28; O 2.70 0.06 1.75; Si 1.63 1.92 -2.20; O 2.39 -2.29 0.54; Si -1.02 2.36 2.35; O -0.69 -3.40 -0.54"}, "cell 2": {"from_its_crystal_eV": 4.78, "film's_bonds_changed": {"broken": {"Si–O": 4}, "made": {"Si–O": 2}}, "neighbours_Å": "O 1.82, O 1.87, Si 2.45, Si 2.48, O 2.73", "guest's_Bader_charge_e": 1.24, "cell's_moment_μB": 0.0, "highest_filled_level": {"over_the_film's_valence_edge_eV": 2.68, "share_on_the_guest": 0.7}, "lowest_empty_level": {"over_the_film's_valence_edge_eV": 4.48, "share_on_the_guest": 0.62}, "atoms_within_3.6_Å_of_the_guest_xyz": "O 0.25 1.80 0.13; O -1.32 -1.23 -0.50; Si 0.69 -0.79 2.22; Si 2.25 -0.87 -0.58; O -1.90 0.79 -1.79; Si -2.29 -0.79 -1.78; O 0.05 -2.32 2.22; O 1.97 -2.43 -1.00; Si -0.39 3.19 0.76; O -0.07 0.00 3.46; O 3.00 -0.01 -1.77"}}}, "+1": {"mean_from_its_crystal_eV": {"r²SCAN": 5.86, "r²SCAN+rVV10": 5.82, "PBEsol": 6.04}, "mean_from_the_free_atom_eV": {"r²SCAN": -2.07, "r²SCAN+rVV10": -2.53, "PBEsol": -3.11, "HSE06": -1.82, "DD-PBE0": -1.43}, "r²SCAN_lowest_sites": {"cell 1": {"from_its_crystal_eV": 6.01, "charge_correction_in_that_eV": 0.43, "film's_bonds_changed": {"broken": {"Si–O": 1, "B–O": 1}}, "neighbours_Å": "O 1.68, B 2.12, O 2.27, O 2.37, Si 2.51", "guest's_Bader_charge_e": 1.57, "cell's_moment_μB": 1.0, "guest's_Hirshfeld_moment_μB": 0.76, "highest_filled_level": {"over_the_film's_valence_edge_eV": 1.06, "share_on_the_guest": 0.62}, "lowest_empty_level": {"over_the_film's_valence_edge_eV": 2.96, "share_on_the_guest": 0.54}, "atoms_within_3.6_Å_of_the_guest_xyz": "O -0.99 -1.27 0.45; B -0.87 0.76 -1.78; O 2.14 -0.53 0.50; O 0.48 0.71 -2.18; O 1.38 1.78 0.72; Si -1.43 1.71 1.16; Si 2.65 0.88 1.27; O -1.43 1.16 2.68; B 0.83 3.01 1.21; O -0.51 3.10 1.19; O -1.87 1.17 -2.54; O 1.81 -2.82 -0.72; Si 2.64 -2.16 0.48"}, "cell 2": {"from_its_crystal_eV": 5.7, "charge_correction_in_that_eV": 0.47, "film's_bonds_changed": {"broken": {"Si–O": 4}, "made": {"Si–O": 2}}, "neighbours_Å": "O 1.80, O 1.84, Si 2.56, Si 2.58, O 2.66", "guest's_Bader_charge_e": 1.46, "cell's_moment_μB": 1.0, "guest's_Hirshfeld_moment_μB": 0.88, "highest_filled_level": {"over_the_film's_valence_edge_eV": -0.38, "share_on_the_guest": 0.71}, "lowest_empty_level": {"over_the_film's_valence_edge_eV": 1.85, "share_on_the_guest": 0.72}, "atoms_within_3.6_Å_of_the_guest_xyz": "O 0.24 1.77 0.22; O -1.30 -1.22 -0.48; Si 0.72 -0.87 2.29; Si 2.35 -0.92 -0.54; O -1.85 0.77 -1.75; Si -2.31 -0.79 -1.77; O 0.06 -2.36 2.23; O 1.97 -2.44 -0.96; Si -0.41 3.21 0.82; O 2.97 0.03 -1.71; O -0.09 -0.03 3.44"}}}, "+2": {"mean_from_its_crystal_eV": {"r²SCAN": 7.43, "r²SCAN+rVV10": 7.33, "PBEsol": 8.14}, "mean_from_the_free_atom_eV": {"r²SCAN": -0.49, "r²SCAN+rVV10": -1.03, "PBEsol": -1.01, "HSE06": -0.87, "DD-PBE0": -1.63}, "r²SCAN_lowest_sites": {"cell 1": {"from_its_crystal_eV": 7.52, "charge_correction_in_that_eV": 1.73, "film's_bonds_changed": "none", "neighbours_Å": "O 2.13, O 2.19, O 2.23, O 2.26", "guest's_Bader_charge_e": 1.49, "cell's_moment_μB": 4.0, "guest's_Hirshfeld_moment_μB": 3.48, "highest_filled_level": {"over_the_film's_valence_edge_eV": -0.16, "share_on_the_guest": 0.76}, "lowest_empty_level": {"over_the_film's_valence_edge_eV": 2.76, "share_on_the_guest": 0.72}, "atoms_within_3.6_Å_of_the_guest_xyz": "O 0.80 1.90 -0.53; O -0.67 -2.08 -0.04; O -1.33 1.05 1.45; O 1.82 -0.24 -1.32; Si 2.27 1.36 -1.13; O -2.12 -1.30 1.89; B -0.01 3.10 -0.56; Si -2.77 0.14 1.61; O 0.59 -2.15 -2.38; Si -1.47 -2.65 1.36; Si -0.30 -3.06 -1.38; Si -0.99 2.64 1.97; O -0.60 3.42 0.60; Si 2.09 -1.55 -2.39; O -3.53 0.22 0.20"}, "cell 2": {"from_its_crystal_eV": 7.34, "charge_correction_in_that_eV": 1.74, "film's_bonds_changed": "none", "neighbours_Å": "O 2.14, O 2.17, O 2.17, O 2.19", "guest's_Bader_charge_e": 1.47, "cell's_moment_μB": 4.0, "guest's_Hirshfeld_moment_μB": 3.42, "highest_filled_level": {"over_the_film's_valence_edge_eV": 0.03, "share_on_the_guest": 0.76}, "lowest_empty_level": {"over_the_film's_valence_edge_eV": 2.62, "share_on_the_guest": 0.68}, "atoms_within_3.6_Å_of_the_guest_xyz": "O -1.18 0.68 -1.66; O 1.41 0.25 1.64; O -1.45 1.51 0.60; O 0.93 -1.79 -0.86; Si -1.68 2.11 -0.92; Si 1.15 -2.99 0.36; Si 1.07 1.54 2.69; Si 2.72 -0.85 1.71; O -0.51 1.49 2.97; O -0.11 -1.02 -3.21; O 1.96 -2.27 1.55; Si -0.73 0.44 -3.27; Si 0.68 -2.22 -2.50; Si -1.77 2.09 2.16; O -0.60 3.24 -1.16; O -0.30 -3.39 0.87"}}}, "+3": {"mean_from_its_crystal_eV": {"r²SCAN": 10.28, "r²SCAN+rVV10": 10.08, "PBEsol": 10.6}, "mean_from_the_free_atom_eV": {"r²SCAN": 2.35, "r²SCAN+rVV10": 1.72, "PBEsol": 1.45, "HSE06": 1.71, "DD-PBE0": 0.75}, "r²SCAN_lowest_sites": {"cell 1": {"from_its_crystal_eV": 10.55, "charge_correction_in_that_eV": 3.84, "film's_bonds_changed": "none", "neighbours_Å": "O 2.08, O 2.09, O 2.10, O 2.13, O 2.14", "guest's_Bader_charge_e": 2.01, "cell's_moment_μB": 3.0, "guest's_Hirshfeld_moment_μB": 2.45, "highest_filled_level": {"over_the_film's_valence_edge_eV": -1.78, "share_on_the_guest": 0.69}, "lowest_empty_level": {"over_the_film's_valence_edge_eV": 0.32, "share_on_the_guest": 0.65}, "atoms_within_3.6_Å_of_the_guest_xyz": "O 1.65 -1.27 0.04; O -0.49 -0.23 -2.02; O -0.38 -1.56 1.36; O 0.45 1.92 -0.80; O -1.54 1.41 0.48; Si -1.14 2.45 -0.78; Si 1.25 -2.07 1.47; B -1.75 0.45 -2.38; O -2.80 -0.74 1.08; Si -2.60 0.78 1.63; O -1.86 1.77 -2.05; Si -2.04 -2.10 1.53; Si 1.84 2.76 -0.28; Si 0.75 -0.48 -3.22; O 1.78 -1.46 -2.51; Si 2.76 -1.58 -1.22; O -1.66 0.69 2.94; O 3.00 1.68 -0.33; O 1.93 -1.28 2.64"}, "cell 2": {"from_its_crystal_eV": 10.01, "charge_correction_in_that_eV": 3.91, "film's_bonds_changed": "none", "neighbours_Å": "O 2.17, O 2.17, O 2.17, O 2.17, O 2.25, O 2.33", "guest's_Bader_charge_e": 2.03, "cell's_moment_μB": 3.0, "guest's_Hirshfeld_moment_μB": 2.55, "highest_filled_level": {"over_the_film's_valence_edge_eV": -1.86, "share_on_the_guest": 0.69}, "lowest_empty_level": {"over_the_film's_valence_edge_eV": 0.58, "share_on_the_guest": 0.73}, "atoms_within_3.6_Å_of_the_guest_xyz": "O 1.52 0.50 1.46; O -2.03 -0.30 0.69; O 0.87 -1.89 -0.61; O -1.39 -0.38 -1.63; O 2.14 0.19 -0.68; O -1.01 1.92 0.88; B 2.49 0.87 0.51; Si -2.84 -0.47 -0.80; Si 2.30 -1.34 -1.39; Si -2.24 1.07 1.68; O -0.59 -2.84 1.33; O 0.02 -0.33 3.25; B -1.18 -0.84 -3.02; Si 0.60 -3.31 0.33; Si 1.60 -0.14 3.04"}}}}, "doubts": ["Some of these results are doubtful; see the notes after them."], "notes_on_the_results": {"doubts": ["No lower charge than the stablest was tried."]}, "run_times": ["the guest's starting places, by geometry alone, 2 runs: 9 to 10 s each on 4 vCPUs (AMD EPYC 9755).", "relaxations with a learned potential, and not DFT, 16 runs (111 atoms): 5 to 27 s each on one shared H100.", "relaxations at each charge, in r²SCAN at the searches' cutoff, in our DFT code, 2 runs (111 atoms): 325 to 350 s each on one H100.", "single points in r²SCAN, then r²SCAN+rVV10, then PBEsol, with the search for lower states, in our DFT code, 10 runs (110 to 111 atoms): 58 to 948 s each on 8 vCPUs (AMD EPYC, AMD EPYC 9755).", "single points in HSE06, then DD-PBE0, with the search for lower states, in our DFT code, 2 runs (110 atoms): 16 to 19 s each on one H200.", "relaxations at each charge, in r²SCAN at the searches' cutoff, in our DFT code, 2 runs (111 atoms): 2,107 to 2,436 s each on 4 vCPUs (AMD EPYC 9755).", "single points in HSE06, then DD-PBE0, with the search for lower states, in our DFT code, 8 runs (111 atoms): 25 to 58 s each on one H100.", "relaxations of the film with the guest taken out, in r²SCAN at the searches' cutoff, in our DFT code, 2 runs (110 atoms): 625 to 883 s each on 4 vCPUs (AMD EPYC 9755).", "single points in r²SCAN, with the search for lower states, in our DFT code, 2 runs (110 atoms): 60 to 106 s each on 8 vCPUs (AMD EPYC 9755).", "the free atom in r²SCAN, in our DFT code (1 atoms): 44 s on 8 vCPUs (AMD EPYC).", "the free atom in r²SCAN+rVV10, in our DFT code (1 atoms): 45 s on 8 vCPUs (AMD EPYC).", "the free atom in PBEsol, in our DFT code (1 atoms): 18 s on 8 vCPUs (AMD EPYC).", "the free atom in HSE06, in our DFT code (1 atoms): 46 s on 8 vCPUs (AMD EPYC).", "the free atom in DD-PBE0, in our DFT code (1 atoms): 54 s on 8 vCPUs (AMD EPYC).", "the guest's own crystal, relaxed in r²SCAN, in our DFT code (1 atoms): 10 s on 8 vCPUs (AMD EPYC).", "the guest's own crystal, relaxed in r²SCAN+rVV10, in our DFT code (1 atoms): 9 s on 8 vCPUs (AMD EPYC).", "the guest's own crystal, relaxed in PBEsol, in our DFT code (1 atoms): 8 s on 8 vCPUs (AMD EPYC)."]}